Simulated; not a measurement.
{"formula": "CaMnPtGe2", "space_group": "I-4m2", "property": "relaxed structure and formation energy", "method": {"name": "r²SCAN", "program": "dft", "known_error": "On magnetic metals in our tests, it missed measured formation enthalpies by 0.08 eV per atom and volumes by 2% on average. Its competing phases and elements may have used any of our builds. Put on one zero, their energies agreed within 0.13 meV per atom in nine of ten, but about one magnetic run in fifty ended in another state."}, "notes": ["A learned potential took the relaxation's first steps, and DFT finished it. No distortion of lower symmetry was looked for, except any that an order of spins or orbitals brings, so the crystal may be unstable against one.", "The values with spin–orbit coupling rest on a further run, with no atom moved and the spins started along c. All the others leave it out.", "The hull is built from a list of measured and predicted phases of these elements, in the same method. Most of those were relaxed by a learned potential and then loosely by DFT, which in a few left the potential's cell as it was.", "In our tests the cohesive energies of 22 transition metals missed by 0.4 eV per atom on average, and a compound carries its elements' errors in proportion.", "The states at the Fermi level are averaged over about 0.1 eV.", "The formation energy is relative to fcc Ca, antiferromagnetic δ-Mn (lower in r²SCAN than its usual form), fcc Pt and diamond Ge.", "Our list of phases has no other structure of this formula, so none was compared.", "r²SCAN can give a metal moments that are too large, or that the real one lacks, and can choose the wrong order."], "caution": "Some of these results are doubtful; see the notes after them.", "structure": {"cell": {"a": 4.117, "c": 10.857}, "sites": [["Ca", "2a", 0, 0, 0], ["Mn", "2c", 0, 0.5, 0.25], ["Pt", "2d", 0, 0.5, 0.75], ["Ge", "4e", 0, 0, 0.3855]], "relaxed_in": "r²SCAN", "before_relaxation": {"source": "a calculated one from the Alexandria database", "space_group": "I-4m2", "cell": {"a": 4.203, "c": 10.612}, "sites": [["Ca", "2a", 0, 0, 0], ["Mn", "2c", 0, 0.5, 0.25], ["Pt", "2d", 0, 0.5, 0.75], ["Ge", "4e", 0, 0, 0.3796]]}}, "values": {"formation_energy_eV_per_atom": -0.704, "energy_above_hull_meV_per_atom": 0, "cohesive_energy_eV_per_atom": 4.45, "band_gap_eV": 0.0, "states_at_fermi_level_per_eV_per_atom": 0.31, "unenhanced_sommerfeld_coefficient_mJ_per_K2_per_mol_of_atoms": 0.73, "density_g_per_cm3": 7.86, "volume_Å3_per_atom": 18.4, "magnetic_order": "antiferromagnetic", "kind_of_order_is_decided_in_this_method": true, "net_moment_μB_per_formula_unit": 0.0, "formation_energy_with_spin_orbit_eV_per_atom": -0.694, "band_gap_with_spin_orbit_eV": 0.0, "states_at_fermi_level_with_spin_orbit_per_eV_per_atom": 0.33, "dimensions_of_bonding": 3, "is_polar": false, "nearest_neighbours_Å": {"Ge–Ge": 2.49, "Mn–Ge": 2.53, "Pt–Ge": 2.53, "Ca–Ge": 3.17}, "neighbours": {"Ca": "8 Ge at 3.17 Å, 4 Mn at 3.41 Å and 4 Pt at 3.41 Å", "Mn": "4 Ge at 2.53 Å, 4 Pt at 2.91 Å and 4 Ca at 3.41 Å", "Pt": "4 Ge at 2.53 Å, 4 Mn at 2.91 Å and 4 Ca at 3.41 Å", "Ge": "1 Ge at 2.49 Å, 2 Mn at 2.53 Å, 2 Pt at 2.53 Å and 4 Ca at 3.17 Å"}, "lowest_mixture_of_other_formulas": [{"formula": "CaPtGe2", "space_group": "Immm", "share_of_atoms": 0.533, "formation_energy_eV_per_atom": -0.787, "structure_is_from": "the Materials Project"}, {"formula": "CaMn2Ge2", "space_group": "I4/mmm", "share_of_atoms": 0.333, "formation_energy_eV_per_atom": -0.516, "structure_is_from": "the Materials Project"}, {"formula": "MnPt", "space_group": "P4/mmm", "share_of_atoms": 0.133, "formation_energy_eV_per_atom": -0.76, "structure_is_from": "the Materials Project"}], "energy_above_that_mixture_meV_per_atom": -11}, "notes_on_the_results": {"notes": ["In its magnetic order, a distortion strains the crystal by up to 0.4%, which is averaged out in the structure that is given."]}, "run_times": {"relaxation_and_ground_state": ["The learned potential PET-OMat, first guess at the structure, which DFT may not use (5 atoms): 10 s on 4 vCPUs (AMD EPYC).", "r²SCAN single point, 6 runs (spin-polarised): from 12 s (5 atoms, 128 k-points) to 31 s (10 atoms, 256 k-points, light settings) on 4 vCPUs (AMD EPYC), summing to 2.1 min.", "r²SCAN single point, 3 runs (10 atoms, spin-polarised): from 15 s (288 k-points, light settings) to 29 s (525 k-points) on 16 vCPUs (AMD EPYC), summing to 62 s.", "r²SCAN relaxation (5 atoms, 400 k-points, spin-polarised, 6 steps): 24 s on 4 vCPUs (Intel Xeon).", "r²SCAN relaxation (10 atoms, 240 k-points, spin-polarised, 6 steps): 25 s on 16 vCPUs (AMD EPYC).", "r²SCAN single point with band energies (10 atoms, 525 k-points, bands at 314 k-points, spin-polarised): 83 s on 16 vCPUs (AMD EPYC).", "r²SCAN single point with density of states (10 atoms, 108 k-points, 864-point k-mesh for the density of states, spin-polarised): 30 s on 16 vCPUs (AMD EPYC).", "r²SCAN+SOC single point with density of states (10 atoms, 108 k-points, 864-point k-mesh for the density of states): 73 s on 16 vCPUs (AMD EPYC).", "Together these used 83 vCPU-minutes."]}}